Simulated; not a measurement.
{"formula": "Bi2O2Se", "space_group": "I4/mmm", "property": "core-level shift in X-ray photoemission", "of": {"line": "Bi 4f", "reference": "bismuth, in space group 166"}, "method": {"name": "r²SCAN without spin–orbit coupling, with a core electron taken out of one atom in a supercell of 45 atoms, and the valence electrons relaxed (ΔSCF). Our own script subtracts the reference crystal's result", "program": "VASP 6.6.1, with our DFT code and pydefect 0.10.1 for a charged supercell's images", "known_error": "In our tests on 16 lines of oxides with a gap, 11 shifts were 0.4 to 1.5 eV above the measured ones, by 1.1 on average, and the others, which were Ti's and those of the narrow-gap Bi₂O₂Se, were up to 0.8 below them."}, "notes": ["The hole leaves the supercell charged. The screening part includes a correction of +0.20 eV for its periodic images, with the electrons' permittivity of 9.2 to 11.8 that our DFT code gives in r²SCAN.", "Counted from the valence band's top, as the known error's measurements of such crystals are too, a shift tells as much of that top as of the atom's charge. Counted from the Fermi level, as most spectra are, the line would lie higher by up to that top's real distance from the conduction band. The top is r²SCAN's, whose error differs between kinds of state, so a small shift between two crystals with unlike tops may be the functional's.", "A positive shift is a higher binding energy than the reference's. The initial-state part is from the level's depth in the ground state, and the screening part is positive where the hole is screened less well than in the reference. Satellites, vibrations and surfaces are left out.", "The level's depth is from the crystal's own cell, and the screening part from two runs of the supercell with the same settings, with the hole and without. There the hole's atom is a species of its own, and the others may have softer PAW files.", "The reference was calculated at its measured structure.", "The remaining notes are on the crystal's structure and ground state.", "Without spin–orbit coupling, the gap in r²SCAN of a compound of Pb, Bi or Po can be far wider than the real one, as it is in PbTe and Bi₂Te₃.", "With spin–orbit coupling a gap in r²SCAN is usually too narrow, so it needn't be nearer the real one than the gap without."], "caution": "Some of these results are doubtful; see the notes after them.", "values": {"binding_energy_from_the_valence_band_top_eV": 157.84, "binding_energy_shift_eV": 0.84, "initial_state_part_eV": 0.11, "screening_part_eV": 0.73, "counted_from": "the valence band's top", "reference_counted_from": "the Fermi level"}, "structure": {"cell": {"a": 3.893, "c": 12.287}, "sites": [["Bi", "4e", 0, 0, 0.3524], ["O", "4d", 0, 0.5, 0.25], ["Se", "2a", 0, 0, 0]], "relaxed_in": "r²SCAN", "starting_structure": "a calculated one from the Materials Project"}, "measured": ["The measured binding energy of the core level of its Bi atoms is 157.94 eV, for the 4f7/2 line, counted from the valence band's top, by x-ray photoemission, on a film (Zhang et al., arXiv:2408.02182, 2024)."], "ground_state": {"method": "r²SCAN", "program": "our DFT code", "energy_above_hull_meV_per_atom": 0, "magnetic_order": "none"}, "notes_on_the_results": {"notes": ["In the supercell of the reference, bismuth, the hole raises the Fermi level by 0.3 eV, so these energies may all be too low by up to that much."]}, "run_times": {"this_property": ["Our DFT code, r²SCAN DFPT permittivity and Born charges with their ground state (5 atoms, 400 k-points, further k-points of its own for the field's response): 13 s on 16 vCPUs (AMD EPYC).", "pydefect, image-charge correction: 2 s on 4 vCPUs (AMD EPYC).", "Its runs, timed or not, include those on its reference."]}}